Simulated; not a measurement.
{"formula": "Sr2Rh5As4", "space_group": "Fmmm", "property": "plasma frequency and Fermi velocity", "method": {"name": "r²SCAN", "program": "The DFT code and BoltzTraP2 26.3.1", "known_error": "In our tests on 28 metals, its plasma frequencies missed the measured ones by 13% in the median and were mostly too high, most of all in the magnets Fe and FeSn, at 1.7 and 2.6 times the measured."}, "notes": ["BoltzTraP2 interpolated the bands from 1323 irreducible k-points. The sums over the Fermi surface are at 300 K, without spin–orbit coupling. The plasma frequency is Drude's, unscreened. All electrons are taken to have one mean free path λ, which isn't calculated. Correlations that make electrons heavier are left out."], "structure": {"cell": {"a": 5.641, "b": 10.253, "c": 14.544}, "sites": [["Sr", "8i", 0, 0, 0.3668], ["Rh", "4a", 0, 0, 0], ["Rh", "8e", 0.25, 0.25, 0], ["Rh", "8f", 0.25, 0.25, 0.25], ["As", "16m", 0, 0.1627, 0.1263]], "relaxed_in": "r²SCAN", "starting_structure": "a calculated one from the Alexandria database"}, "values": {"plasma_frequency_eV": 3.14, "rms_fermi_velocity_1e5_m_per_s": 3.85, "resistivity_times_mean_free_path_1e-16_ohm_m2": 21.8, "lowest_plasma_frequency_eV": 1.99, "highest_plasma_frequency_eV": 4.5, "resistivity_times_mean_free_path_along_best_axis_1e-16_ohm_m2": 11.5, "resistivity_times_mean_free_path_along_worst_axis_1e-16_ohm_m2": 46.3}, "ground_state": {"method": "r²SCAN", "program": "dft", "energy_above_hull_meV_per_atom": 71, "magnetic_order": "none"}, "notes_on_the_results": {"notes": ["The plasma frequency is 4.50 eV along c, 2.29 along a and 1.99 along b, with a root mean square of 3.14. On their own k-mesh, these sums have 0.49 states per eV and atom at the Fermi level.", "The resistivity times λ is 11.5 × 10⁻¹⁶ Ω m² along c, 34.6 along a and 46.3 along b, with a harmonic mean of 21.8."]}, "run_times": {"this_property": ["r²SCAN single point with band energies, 7 runs (11 atoms, 240 k-points): from 13 s (bands at 95 k-points) to 48 s (bands at 1,323 k-points) on 16 vCPUs (AMD EPYC), summing to 3.0 min.", "BoltzTraP2, band interpolation and Boltzmann transport, 4 runs (11 atoms, 6 bands): from 3 s (95 irreducible k-points) to 11 s (1,323 irreducible k-points) on 4 vCPUs (AMD EPYC), summing to 23 s.", "Together these used 50 vCPU-minutes."]}}